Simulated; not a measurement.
{"formula": "RuPdZnGa", "space_group": "Pmmm", "property": "relaxed structure and formation energy", "method": {"name": "r²SCAN", "program": "dft", "known_error": "On alloys and other crystals with few anions or none in our tests, it missed measured formation enthalpies by 0.05 eV per atom and volumes by 1.5% on average. Its competing phases and elements may have used any of our builds. Put on one zero, their energies agreed within 0.13 meV per atom in nine of ten, but about one magnetic run in fifty ended in another state."}, "notes": ["A learned potential took the relaxation's first steps, and DFT finished it. No distortion of lower symmetry was looked for, except any that an order of spins or orbitals brings, so the crystal may be unstable against one.", "The hull is built from a list of measured and predicted phases of these elements, in the same method. Most of those were relaxed by a learned potential and then loosely by DFT, which in a few left the potential's cell as it was.", "In our tests the cohesive energies of 22 transition metals missed by 0.4 eV per atom on average, and a compound carries its elements' errors in proportion.", "The states at the Fermi level are averaged over about 0.1 eV.", "Our list of phases has no other structure of this formula, so none was compared."], "values": {"formation_energy_eV_per_atom": -0.445, "energy_above_hull_meV_per_atom": 19, "cohesive_energy_eV_per_atom": 4.12, "band_gap_eV": 0.0, "states_at_fermi_level_per_eV_per_atom": 0.33, "unenhanced_sommerfeld_coefficient_mJ_per_K2_per_mol_of_atoms": 0.79, "density_g_per_cm3": 10.39, "volume_Å3_per_atom": 13.69, "magnetic_order": "none", "dimensions_of_bonding": 3, "is_polar": false, "nearest_neighbours_Å": {"Pd–Zn": 2.59, "Ru–Ga": 2.59}, "neighbours": {"Ru": "4 Ga at 2.59 Å, 4 Zn at 2.63 Å, 4 Pd at 2.97 Å and 2 Ru at 3.11 Å", "Pd": "4 Zn at 2.59 Å, 4 Ga at 2.63 Å and 4 Ru at 2.97 Å", "Zn": "4 Pd at 2.59 Å, 4 Ru at 2.63 Å and 4 Ga at 2.97 Å", "Ga": "4 Ru at 2.59 Å, 4 Pd at 2.63 Å and 4 Zn at 2.97 Å"}, "shortest_distances_of_other_pairs_Å": {"Pd–Pd": 3.11, "Zn–Zn": 3.11, "Ga–Ga": 3.11}, "lowest_mixture_of_other_formulas": [{"formula": "Ru2PdGa3", "space_group": "Cmmm", "share_of_atoms": 0.5, "formation_energy_eV_per_atom": -0.494, "structure_is_by_analogy": true}, {"formula": "PdZn", "space_group": "P4/mmm", "share_of_atoms": 0.333, "formation_energy_eV_per_atom": -0.596, "structure_is_from": "the Materials Project"}, {"formula": "RuZn3", "space_group": "I4/mmm", "share_of_atoms": 0.111, "formation_energy_eV_per_atom": -0.175, "structure_is_from": "the Materials Project"}, {"formula": "Ru", "share_of_atoms": 0.056}], "energy_above_that_mixture_meV_per_atom": 19}, "structure": {"cell": {"a": 3.113, "b": 4.138, "c": 4.252}, "sites": [["Ru", "1a", 0, 0, 0], ["Pd", "1g", 0, 0.5, 0.5], ["Zn", "1d", 0.5, 0, 0.5], ["Ga", "1f", 0.5, 0.5, 0]], "relaxed_in": "r²SCAN", "before_relaxation": {"source": "a calculated one from the Alexandria database", "space_group": "Pmmm", "cell": {"a": 3.141, "b": 4.186, "c": 4.305}, "sites": [["Ru", "1a", 0, 0, 0], ["Pd", "1g", 0, 0.5, 0.5], ["Zn", "1d", 0.5, 0, 0.5], ["Ga", "1f", 0.5, 0.5, 0]]}}, "notes_on_the_results": {"notes": ["The formation energy is relative to hcp Ru, fcc Pd (ferromagnetic in r²SCAN, unlike the real metal; the moments lower that metal by about 10 meV per Pd atom), hcp Zn and α-Ga.", "No lower state came from starting with parallel or opposed spins."]}, "run_times": {"relaxation_and_ground_state": ["The learned potential PET-MAD, first guess at the structure, which DFT may not use (4 atoms): 10 s on 4 vCPUs (AMD EPYC).", "r²SCAN single point, 11 runs: from 6 s (4 atoms, 588 k-points, light settings) to 19 s (8 atoms, 288 k-points, spin-polarised, light settings) on 4 vCPUs, summing to 2.2 min.", "r²SCAN relaxation (4 atoms, 686 k-points, 5 steps): 13 s on 4 vCPUs (Intel Xeon).", "r²SCAN relaxation (4 atoms, 3,630 k-points, 4 steps): 15 s on 16 vCPUs (AMD EPYC).", "r²SCAN single point with band energies (4 atoms, 784 k-points, bands at 606 k-points): 14 s on 4 vCPUs (Intel Xeon).", "Together these used 15 vCPU-minutes."]}}